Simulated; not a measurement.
{"formula": "C14H18Cl2HgN2", "space_group": "P-4b2", "property": "effective masses", "method": {"name": "r²SCAN+rVV10 without spin–orbit coupling or phonons, as the bare bands' conductivity masses, averaged over each edge's carriers at 300 K", "program": "The DFT code and BoltzTraP2 26.3.1", "known_error": "We have no test on bands as narrow as its holes', whose masses depend strongly on the functional, and whose real carriers often hop as small polarons, while in our tests the electrons' masses of 12 semiconductors were 8% off HSE06's."}, "notes": ["A carrier's mass is the harmonic mean over directions.", "The distance to the next band is the least at one k-point, among the states within 0.1 eV of the edge.", "A density-of-states mass gives the effective density of states at 300 K, and can lie under the conductivity mass where a band isn't parabolic.", "Spin–orbit coupling on its heavy atoms can change the masses markedly.", "The remaining notes are on the crystal's structure and ground state.", "The gap in r²SCAN+rVV10 is typically 20 to 30% too narrow, by our tests."], "values": {"electron_mass_mₑ": 1.8, "electron_masses_by_direction_mₑ": {"in the ab plane": 1.6, "along c": 2.3}, "electron_density_of_states_mass_mₑ": 1.6, "effective_density_of_conduction_states_at_300_K_per_cm3": 5.1e+19, "conduction_bottom_at": "Z", "distance_to_the_next_conduction_band_eV": 0.06, "hole_mass_mₑ": 4.5, "hole_masses_by_direction_mₑ": {"in the ab plane": 4.3, "along c": 4.9}, "hole_density_of_states_mass_mₑ": 3.6, "effective_density_of_valence_states_at_300_K_per_cm3": 1.7e+20, "valence_top_at": "Γ", "distance_to_the_next_valence_band_eV": 0.0}, "structure": {"cell": {"a": 14.021, "c": 3.855}, "sites": [["N", "4g", 0.1148, 0.6148, 0], ["H", "4g", 0.3079, 0.8079, 0], ["H", "8i", 0.0221, 0.713, 0.2074], ["H", "8i", 0.1243, 0.9215, 0.0366], ["H", "8i", 0.0986, 0.1974, 0.5991], ["H", "8i", 0.0741, 0.8708, 0.4149], ["Hg", "2c", 0, 0.5, 0], ["C", "4g", 0.2532, 0.7532, 0], ["C", "8i", 0.0944, 0.7024, 0.1144], ["C", "8i", 0.1276, 0.1378, 0.748], ["C", "8i", 0.1621, 0.7747, 0.1207], ["Cl", "4h", 0.3998, 0.8998, 0.5]], "relaxed_in": "r²SCAN+rVV10", "starting_structure": "a measured one from the Crystallography Open Database"}, "ground_state": {"method": "r²SCAN+rVV10", "program": "dft", "energy_above_hull_meV_per_atom": 165, "magnetic_order": "none"}, "run_times": {"this_property": ["r²SCAN+rVV10 single point with band energies, 6 runs (74 atoms, 12 k-points): from 26 s (bands at 18 k-points) to 4.2 min (bands at 320 k-points) on 16 vCPUs (AMD EPYC), summing to 12 min.", "BoltzTraP2, band interpolation and Boltzmann transport (74 atoms, 8 bands, 275 irreducible k-points): 6 s on 4 vCPUs (AMD EPYC).", "Together these used 3.3 vCPU-hours."]}}